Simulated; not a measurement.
{"formula": "Li2AgSbSe4", "space_group": "I-4", "property": "orbital make-up of the electronic states", "method": {"name": "r²SCAN+rVV10, with Löwdin's projections of the states", "program": "our DFT code", "known_error": "In our tests on 61 crystals, our DFT code and VASP agreed within 0.05 eV on a centre and 1 point on a share nine times in ten, but another choice of orbitals often changes a share by 10 to 60% of itself, and typically moves a centre by 0.1 eV, or by 0.3 for an early metal's d and 0.7 for a metal's p."}, "notes": ["Our DFT code projects the states on free atoms' orbitals, made orthogonal by Löwdin's method, and our own script averages over energy, so counts and shares are approximate.", "A shell's centre is the mean energy of the middle 80% of its filled states, over all its element's atoms, and its marks are the means around their 10% and 90% points. Its count includes its share of the bonds, so a formally empty shell has one too.", "Energies are from the valence-band top, and states are counted down to −12 eV, or −17 for Sb 5s, Sb 5p and Se 4p. A shell may have gaps between its marks, so its centre is a mean and needn't be a level. Weight in a distant band can pull a mark far out, and the centre too.", "The shares of the highest filled and the lowest empty state are means over any states that are degenerate with them. Those within 0.3 eV can differ, since a flatter band nearby can outweigh that state.", "The rest of the states lies in shells that aren't named, such as most elements' outer s, or in no orbital, as between the atoms. Most metals' empty p shells aren't projected on, so their neighbours' counts and shares take in part of that weight.", "These states are calculated without spin–orbit coupling, which would split Sb 5p and Se 4p.", "The remaining notes are on the crystal's structure and ground state.", "r²SCAN+rVV10 puts Cu's and Ag's filled d levels too high, so such a compound's gap is typically 0.6 to 1.1 eV too narrow, and can close."], "structure": {"cell": {"a": 5.943, "c": 11.628}, "sites": [["Li", "2a", 0, 0, 0], ["Li", "2c", 0, 0.5, 0.25], ["Ag", "2b", 0, 0, 0.5], ["Sb", "2d", 0, 0.5, 0.75], ["Se", "8g", 0.2352, 0.2485, 0.8741]], "relaxed_in": "r²SCAN+rVV10", "starting_structure": "a calculated one from the Alexandria database"}, "values": {"filled_shells": {"Ag 4d": {"electrons_per_atom": 9.8, "centre_eV": -2.89, "lower_mark_eV": -3.9, "upper_mark_eV": -0.8}, "Sb 5s": {"electrons_per_atom": 1.4, "centre_eV": -10.29, "lower_mark_eV": -13.8, "upper_mark_eV": -8.0}, "Sb 5p": {"electrons_per_atom": 2.6, "centre_eV": null, "lower_mark_eV": null, "upper_mark_eV": -2.5}, "Se 4p": {"electrons_per_atom": 4.8, "centre_eV": -2.1, "lower_mark_eV": -4.5, "upper_mark_eV": -0.3}}, "shares_within_0.3_eV_of_the_valence_band_top_percent": {"Se 4p": 78, "Ag 4d": 18, "Sb 5p": 1, "the rest": 3}, "shares_within_0.3_eV_of_the_conduction_band_bottom_percent": {"Se 4p": 65, "Sb 5s": 23, "Ag 4d": 2, "the rest": 10}, "shares_of_the_highest_filled_state_percent": {"Se 4p": 80, "Ag 4d": 17, "the rest": 2}, "shares_of_the_lowest_empty_state_percent": {"Se 4p": 51, "Sb 5s": 18, "Ag 4d": 1, "the rest": 31}}, "ground_state": {"method": "r²SCAN+rVV10", "program": "our DFT code", "energy_above_hull_meV_per_atom": 36, "magnetic_order": "none"}, "notes_on_the_results": {"notes": ["Part of Sb 5p lies far down, among the s bands, which pull its lower mark down to −12.5 eV, and can pull its centre too, which comes out at −5.22 eV, so neither is given as a value."]}, "run_times": {"this_property": ["Our DFT code, r²SCAN+rVV10 single point with density of states (8 atoms, 5×5×5 k-mesh, 11×11×11 k-mesh for the density of states): 27 s on 16 vCPUs (Intel Xeon)."]}}